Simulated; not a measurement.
{"formula": "Sr2RhSbO6", "space_group": "P2_1/c", "property": "point defect", "of": {"defect": "interstitial O"}, "method": {"name": "HSE06 supercell at one k-point, with the atoms held where r²SCAN left them after a search in PBEsol, and corrected for its size", "program": "VASP 6.6.1, with our DFT code for the band gap and the permittivities, and pydefect 0.10.1 for the correction"}, "notes": ["Charges from 0 to −2 were calculated, in a supercell of 80 atoms whose images lie 11.2 Å apart. There, at one mean-value k-point, away from Γ, VASP relaxed eight defect structures with PBEsol, and then, with r²SCAN, the best at each charge that the defect held. A relaxation stops, often at its first step in the second functional, once it is predicted to gain under 4 meV more in the first or 8 meV in the second, and that gain is counted. One that runs out of steps may have up to 50 meV left. The size correction (after Kumagai and Oba) uses a static permittivity of 14.4 to 15.7 by axis.", "Only its likeliest places were calculated, so a lower one may have been missed. Only the nearest neighbours are listed, so longer bonds may be left out."], "caution": "Some of these results are doubtful; see the notes after them.", "values": {"host_band_gap_eV": 2.03, "stable_charges": [0], "further_charges_may_be_stable": true, "transition_levels": []}, "structure": {"cell": {"a": 5.649, "b": 5.61, "c": 9.743, "beta": 125.35}, "sites": [["Sr", "4e", 0.2438, 0.0292, 0.7491], ["Rh", "2a", 0, 0, 0], ["Sb", "2d", 0.5, 0, 0.5], ["O", "4e", 0.1867, 0.2125, 0.464], ["O", "4e", 0.253, 0.7211, 0.464], ["O", "4e", 0.3238, 0.0086, 0.255]], "relaxed_in": "r²SCAN", "starting_structure": "a calculated one from the Alexandria database"}, "ground_state": {"method": "r²SCAN", "program": "our DFT code", "energy_above_hull_meV_per_atom": 19, "magnetic_order": "none"}, "notes_on_the_results": {"notes": ["VASP then ran HSE06 on one of the defect's structures and on the perfect cell, with the atoms held. Those are the states that were stable in r²SCAN or might become so, and the hybrid hasn't tested any other charge. The valence-band top is the perfect cell's highest level, moved by r²SCAN's step from its k-point to the true top, and the gap of 2.0 eV is HSE06's by our DFT code. These values leave out spin–orbit coupling, which narrows the ground state's gap by 0.04 eV.", "The defect is neutral at every Fermi level, with no level found in the gap. No positive state was found to be stable in the gap. No negative state was found to be stable in the gap.", "Counting from the valence-band top, the study from r²SCAN's energies, in the same gap, has no level in the gap.", "At a charge of 0, it has 1 O at 1.48 Å, and one O atom has moved 0.7 Å away from it.", "At a charge of 0, HSE06 leaves a force of 1.6 eV/Å, net of any in the perfect cell, on an atom, so that state might gain up to some tenths of an eV by relaxing.", "No run was made at a positive charge, since the search stops where PBEsol shows no level of the defect's own for more holes, so such a state isn't ruled out.", "The remaining notes are on the crystal's structure and ground state.", "In our tests on compounds of Rh, Ir, Pd, Pt or Au with oxygen or a halogen, so narrow a gap in r²SCAN was typically 45 to 65% narrower than HSE06's, which may itself be too wide."], "on_the_method": {"known_error": "This sort of defect wasn't checked systematically, but donors' levels deeper than 0.1 eV were 0.3 eV from measured ones on average, and anion vacancies' 0.5 eV."}}, "run_times": {"this_property": ["Our DFT code, r²SCAN single point (20 atoms, 36 k-points): 11 s on 4 vCPUs (Intel Xeon).", "Our DFT code, HSE06 single point with band energies (20 atoms, 75 k-points, bands at 1 k-point): 3.1 min on 16 vCPUs (Intel Xeon).", "Our DFT code, r²SCAN single point with band energies (20 atoms, 80 k-points, bands at 4 k-points): 16 s on 4 vCPUs (Intel Xeon).", "Our DFT code, r²SCAN DFPT Γ-point phonons, permittivity and Born charges with their ground state (20 atoms, 96 k-points, further k-points of its own for the field's response): 2.6 min on 16 vCPUs (Intel Xeon).", "pydefect, finite-size charge corrections, 3 runs: 2 to 3 s each on 4 vCPUs (AMD EPYC), summing to 7 s.", "Its runs, timed or not, include those on the perfect crystal, and the semilocal search for the defect's structures."]}}